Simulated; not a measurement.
{"formula": "Ba5Ag2Bi", "space_group": "I4/mcm", "property": "Bader charges", "method": {"name": "r²SCAN, with Bader's analysis of the density", "program": "our DFT code", "known_error": "In our tests on over 100 crystals, our DFT code's and VASP's mean charges of an element differed by 0.01 e in the median, and by about 0.3 e at most, in perchlorates, where our DFT code's match a calculation with all the electrons."}, "notes": ["A Bader charge is not an oxidation state: in a salt it's usually smaller, and in an alloy it also counts how the atoms share the space.", "Our own script averages the atoms' charges, and gives any maximum of the density on a bond between two like atoms of a non-metal or metalloid to those atoms.", "The values leave out spin–orbit coupling.", "The remaining notes are on the crystal's structure and ground state.", "r²SCAN can give a metal moments that are too large, or that the real one lacks, and can choose the wrong order."], "caution": "Some of these results are doubtful; see the notes after them.", "values": {"mean_charges_e": null}, "structure": {"cell": {"a": 9.136, "c": 15.831}, "sites": [["Ba", "4c", 0, 0, 0], ["Ba", "16l", 0.166, 0.666, 0.1444], ["Ag", "8h", 0.3801, 0.8801, 0], ["Bi", "4a", 0, 0, 0.25]], "relaxed_in": "r²SCAN", "starting_structure": "a calculated one from the Alexandria database"}, "ground_state": {"method": "r²SCAN", "program": "our DFT code", "energy_above_hull_meV_per_atom": 24, "magnetic_order": "ferromagnetic", "kind_of_order_is_decided_in_this_method": false}, "notes_on_the_results": {"notes": ["A run for this analysis departs from the ground state's: a moment differs by 0.57 μB. So one of the two isn't converged, or they are in different states. For that reason its figures, which follow, don't count as the crystal's values.", "Bader charges, in e, as each element's mean: Ba +0.97, Ag −1.42 and Bi −1.98.", "The density has maxima away from the nuclei, whose 0.05 electrons per formula unit belong to no atom.", "The atoms' regions have mean volumes, in Å³, of: Ba 36.2, Ag 43.2 and Bi 62.0.", "The remaining notes are on the crystal's structure and ground state.", "The magnetic order is undecided, since a rougher run with opposed spins, which are slight within the atomic spheres, ended near or below parallel spins and wasn't followed up.", "A distortion to a lower symmetry strains the crystal by up to 0.7% and shifts atoms by up to 0.02 Å, which is averaged out in the structure that is given."]}, "run_times": {"this_property": ["Our DFT code, r²SCAN single point with Bader charges (16 atoms, 128 k-points, spin-polarised): 2.5 min on 16 vCPUs (AMD EPYC)."]}}